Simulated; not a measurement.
{"formula": "NaMgCrF6", "space_group": "P-31c", "property": "Bader charges", "method": {"name": "r²SCAN+U (U = 1 eV on Cr), with Bader's analysis of the density", "program": "our DFT code", "known_error": "In our tests on over 100 crystals, our DFT code's and VASP's mean charges of an element differed by 0.01 e in the median, and by about 0.3 e at most, in perchlorates, where our DFT code's match a calculation with all the electrons."}, "notes": ["A Bader charge is not an oxidation state: in a salt it's usually smaller, and in an alloy it also counts how the atoms share the space.", "Our own script averages the atoms' charges, and gives any maximum of the density on a bond between two like atoms of a non-metal or metalloid to those atoms.", "The remaining notes are on the crystal's structure and ground state.", "In our tests on five chlorides and bromides, the gap in r²SCAN with a U was up to 1.5 eV too narrow. We have tested no fluoride, whose gap may be several eV too narrow.", "r²SCAN+U can choose the wrong magnetic order, or give one to a crystal that really has none."], "caution": "The crystal's structure or ground state is in some doubt; see the notes after the results.", "structure": {"cell": {"a": 5.167, "c": 9.629}, "sites": [["Na", "2b", 0, 0, 0], ["Mg", "2c", "1/3", "2/3", 0.25], ["Cr", "2d", "2/3", "1/3", 0.25], ["F", "12i", 0.0106, 0.3668, 0.6422]], "relaxed_in": "r²SCAN+U (U = 1 eV on Cr)", "starting_structure": "a calculated one from the Alexandria database"}, "values": {"mean_charges_e": {"Na": 0.92, "Mg": 1.79, "Cr": 2.05, "F": -0.79}, "mean_basin_volumes_Å3": {"Na": 8.4, "Mg": 4.5, "Cr": 7.5, "F": 15.2}}, "ground_state": {"method": "r²SCAN+U", "program": "our DFT code", "energy_above_hull_meV_per_atom": 7, "magnetic_order": "ferromagnetic", "kind_of_order_is_decided_in_this_method": false}, "notes_on_the_results": {"notes": ["The remaining notes are on the crystal's structure and ground state.", "The magnetic order is undecided, since the lowest states are too close to rank with confidence."]}, "run_times": {"this_property": ["Our DFT code, r²SCAN+U single point with Bader charges (18 atoms, 196 k-points, spin-polarised): 8 s on 16 vCPUs (AMD EPYC)."]}}